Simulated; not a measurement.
{"formula": "C5H5NS", "space_group": "P2_1/c", "property": "orbital make-up of the electronic states", "method": {"name": "r²SCAN+rVV10, with Löwdin's projections of the states", "program": "our DFT code", "known_error": "In our tests on 61 crystals, our DFT code and VASP agreed within 0.05 eV on a centre and 1 point on a share nine times in ten, but another choice of orbitals often changes a share by 10 to 60% of itself, and typically moves a centre by 0.1 eV, or by 0.3 for an early metal's d and 0.7 for a metal's p."}, "notes": ["Our DFT code projects the states on free atoms' orbitals, made orthogonal by Löwdin's method, and our own script averages over energy, so counts and shares are approximate.", "A shell's centre is the mean energy of the middle 80% of its filled states, over all its element's atoms, and its marks are the means around their 10% and 90% points. Its count includes its share of the bonds, so a formally empty shell has one too.", "Energies are from the valence-band top, and states are counted down to −12 eV. A shell may have gaps between its marks, so its centre is a mean and needn't be a level. Weight in a distant band can pull a mark far out, and the centre too.", "The shares of the highest filled and the lowest empty state are means over any states that are degenerate with them. Those within 0.3 eV can differ, since a flatter band nearby can outweigh that state.", "The rest of the states lies in shells that aren't named, such as most elements' outer s, or in no orbital, as between the atoms.", "The remaining notes are on the crystal's structure and ground state.", "In a crystal of molecules, the gap in r²SCAN+rVV10 was typically 35 to 45% narrower than by G₀W₀ in our tests."], "caution": "Some of these results are doubtful; see the notes after them.", "values": {"filled_shells": {"C 2p": {"electrons_per_atom": 2.7, "centre_eV": -5.55, "lower_mark_eV": -9.5, "upper_mark_eV": -2.1}, "H 1s": {"electrons_per_atom": 0.6, "centre_eV": -6.9, "lower_mark_eV": -10.3, "upper_mark_eV": -4.3}, "N 2p": {"electrons_per_atom": 3.2, "centre_eV": -6.87, "lower_mark_eV": -10.4, "upper_mark_eV": -2.4}, "S 3p": {"electrons_per_atom": 4.4, "centre_eV": -1.3, "lower_mark_eV": -4.6, "upper_mark_eV": -0.2}}, "shares_within_0.3_eV_of_the_valence_band_top_percent": {"S 3p": 78, "C 2p": 13, "N 2p": 5, "H 1s": 1, "the rest": 3}, "shares_within_0.3_eV_of_the_conduction_band_bottom_percent": {"C 2p": 62, "N 2p": 17, "S 3p": 13, "H 1s": 1, "the rest": 6}, "shares_of_the_highest_filled_state_percent": {"S 3p": 87, "C 2p": 8, "N 2p": 2, "H 1s": 1, "the rest": 3}, "shares_of_the_lowest_empty_state_percent": {"C 2p": 65, "N 2p": 18, "S 3p": 10, "H 1s": 1, "the rest": 7}}, "structure": {"cell": {"a": 6.926, "b": 6.087, "c": 11.642, "beta": 90.41}, "sites": [["C", "4e", 0.1802, 0.2339, 0.3613], ["C", "4e", 0.1786, 0.1257, 0.7696], ["C", "4e", 0.2532, 0.0169, 0.3506], ["C", "4e", 0.3166, 0.1064, 0.1511], ["C", "4e", 0.3221, 0.5408, 0.7399], ["H", "4e", 0.1196, 0.2107, 0.9416], ["H", "4e", 0.1256, 0.5411, 0.2756], ["H", "4e", 0.2439, 0.0773, 0.5981], ["H", "4e", 0.3691, 0.0683, 0.0661], ["H", "4e", 0.3808, 0.7029, 0.7245], ["N", "4e", 0.2453, 0.1896, 0.6663], ["S", "4e", 0.2555, 0.6638, 0.9626]], "relaxed_in": "r²SCAN+rVV10", "starting_structure": "a measured one from the Crystallography Open Database"}, "ground_state": {"method": "r²SCAN+rVV10", "program": "our DFT code", "energy_above_hull_meV_per_atom": 183, "magnetic_order": "none"}, "notes_on_the_results": {"notes": ["What a shell has below the lowest energy that is counted, as in the 2s bands of N, O and F, is left out, so its count can be short. That limit may run through a band here, so the marks and centres of H 1s and N 2p may depend on it.", "The remaining notes are on the crystal's structure and ground state.", "Its volume ends 6% smaller than in the measured structure from which it began. The calculation leaves out thermal and zero-point expansion."]}, "run_times": {"this_property": ["Our DFT code, r²SCAN+rVV10 single point with density of states (48 atoms, 48 k-points, 360-point k-mesh for the density of states): 82 s on 16 vCPUs (Intel Xeon)."]}}